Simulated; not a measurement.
{"material": "amorphous SiO₂/largely crystalline HfO₂ with an oxide layer of 75% Y and 25% Sc", "family": "dipole layers between amorphous silica and largely crystalline hafnia", "design": {"dopant": "Y", "codopant": "Sc", "share": 25}, "added_cations_1e14_per_cm2": {"Sc": 1.81, "Y": 5.44}, "method": "Learned potentials made this structure. NEP89 quenched the two films, and PET-MAD relaxed them, and then, with every mass set to 25 u, melted the middle of the stack at 5000 K, held it at 3200 K for 4.5 ps, cooled it to 1400 K in 9 ps and then to 100 K, and relaxed it. r²SCAN at 500 eV (PAW, Γ point, dipole correction) then relaxed it for up to 12 steps, towards 0.12 eV/Å. Atoms tagged 0 stayed where the potentials put them, and those tagged 2 moved as one body. The undoped stacks' and crystalline oxides' values were calculated beforehand in the DFT code, with the same PAW files. A threshold shift is the vacuum step of a blank, which is the same stack with a layer of HfO₂, less this stack's.", "check_against_measurements": "This method missed its check: for six elements, differences between mean shifts were 0.32 V off, where 0.25 was allowed and predicting no change gives 0.44. That supports a large change's direction, and not its size. The other quantities are unchecked. Measured with Sc alone, in other stacks: −0.05 V for a whole film of its oxide, with fixed charge taken out (Adachi et al., ECS Transactions 11(4), 157, 2007). Measured with Y alone, in other stacks: −0.14 V for 0.1 nm of its oxide, and −0.22 V for 0.7 nm (Zheng et al., IEEE Transactions on Electron Devices, 2022).", "limits": "There is no silicon channel, gate metal or fixed charge, and the layer was put at the interface by hand. The potentials have no explicit long-range electrostatics. PET-MAD's energies favour large dipoles more than r²SCAN's do, so it probably exaggerates differences between layers. The slab's free faces can set its gap. The melt's height is fixed by an assumed volume for each oxide, which the added thickness mostly repeats.", "note": "This is one small glass. Its step scatters from glass to glass by 0.6 to 1.2 V, depending on the layer, so only the mean of many is a prediction. A state's shares are as the DFT code divides it among the atoms, and another division would give other shares.", "zero_of_the_shifts": "The blank only adds HfO₂ to HfO₂, which should shift nothing, yet its vacuum step lies 0.26 ± 0.05 V from that of the stack with no layer, for an unknown cause. So the zero of these shifts is unsure by about that much, and those from the blank were mostly more negative than the measured ones.", "threshold_shift_of_all_cells_V": {"mean": -0.371, "standard_error": 0.071, "cells": 128, "mean_from_the_stack_with_no_layer": -0.106}, "r2SCAN": {"vacuum_step_hafnia_less_silica_eV": -1.226, "slab_gap_eV": 4.346, "highest_filled_state_shares": {"Si": 0.0, "O": 0.94, "Hf": 0.04, "Sc": 0.0, "Y": 0.02}, "lowest_empty_state_shares": {"Si": 0.0, "O": 0.39, "Hf": 0.61, "Sc": 0.0, "Y": 0.0}, "threshold_shift_V": -1.079, "largest_force_left_eV_per_angstrom": 0.09, "dopants": {"Sc": {"effective_coordination_number": 4.53, "oxygen_bond_angstrom": 2.029, "share_of_its_oxygens_on_Si": 0.5, "share_of_its_oxygens_on_Hf": 0.3}, "Y": {"effective_coordination_number": 5.48, "oxygen_bond_angstrom": 2.272, "share_of_its_oxygens_on_Si": 0.41, "share_of_its_oxygens_on_Hf": 0.59}}, "Si_O_Si_bridges": 42, "oxygens_on_one_Si": 12, "O_O_bonds": 0}, "structure_from_the_learned_potentials": {"cell_angstrom": [10.5, 10.5, 29.0], "elements": "Si O Si Si Si O O Si O O Si O O O O O Si O Si O O O O Si O Si Si O O O O Si O O O Si Si Si O O O Si Si Si Si O Si O O O O O O Si O O Si O O O O O O O O O Si O O Si O O Hf Hf O O O O Hf O Hf O O O O O O O Hf O O O O Hf Hf O O O Hf Hf O O Hf Hf O O O Hf O O O O O O O Hf Hf O Hf O O O O O O O O Hf O Hf O Hf Hf O O Hf O Hf O Hf O Hf Hf O Sc O O O O O O Y Y O Y Sc O Y O Y O O Y O", "tags": "00010100000110000111010101100011010000111011011010101100001101001110101121222121112211121121222212212221221122112221221111221112121121122122111111111111111111111111", "positions_angstrom": [[4.517, 4.554, 6.16], [3.075, 4.313, 6.854], [4.161, 9.939, 6.178], [6.093, 8.665, 14.977], [8.043, 7.101, 6.243], [4.201, 0.686, 10.215], [4.951, 3.144, 5.504], [3.866, 0.668, 8.658], [1.1, 3.578, 8.521], [8.564, 9.489, 8.609], [5.426, 1.963, 6.521], [9.985, 10.431, 10.871], [6.966, 8.768, 13.529], [9.339, 2.092, 8.249], [1.422, 2.11, 6.413], [8.844, 5.83, 5.647], [1.598, 0.598, 6.994], [7.379, 8.855, 16.001], [4.275, 0.495, 11.823], [7.848, 8.95, 11.063], [9.036, 8.365, 6.305], [3.938, 5.9, 11.549], [6.899, 2.22, 7.087], [6.998, 5.04, 13.206], [2.257, 0.732, 8.472], [5.348, 6.538, 11.123], [9.146, 9.245, 10.131], [7.51, 6.721, 7.741], [4.508, 1.939, 7.875], [8.569, 0.456, 6.352], [1.371, 6.23, 11.269], [10.439, 7.015, 11.452], [5.689, 4.797, 7.267], [2.402, 4.107, 12.673], [2.621, 10.382, 5.958], [6.006, 6.187, 8.04], [9.541, 4.578, 6.362], [8.461, 1.982, 6.868], [5.346, 8.154, 11.324], [5.718, 6.1, 9.619], [10.101, 7.928, 10.145], [9.264, 9.726, 7.142], [1.171, 3.043, 13.075], [2.522, 5.723, 12.311], [1.624, 3.633, 6.968], [0.427, 10.302, 13.541], [10.204, 0.664, 12.334], [5.227, 0.574, 5.706], [6.538, 6.129, 12.121], [0.638, 4.596, 6.103], [8.751, 1.04, 12.943], [5.017, 7.252, 7.319], [0.006, 7.919, 12.776], [6.537, 9.044, 11.964], [9.304, 4.631, 7.996], [4.519, 5.859, 5.17], [5.155, 7.275, 5.692], [0.322, 10.137, 7.186], [9.293, 5.871, 11.501], [4.429, 1.886, 12.627], [6.736, 7.377, 5.308], [9.13, 2.636, 18.178], [4.384, 8.617, 5.271], [4.37, 9.854, 7.817], [5.758, 4.194, 13.736], [7.82, 3.859, 12.276], [9.333, 4.301, 11.805], [8.979, 3.137, 5.846], [5.915, 0.05, 12.006], [10.008, 3.449, 8.881], [9.697, 3.513, 10.448], [8.125, 5.561, 14.206], [3.673, 2.867, 22.31], [0.068, 9.263, 18.311], [8.916, 1.456, 21.825], [3.675, 1.495, 23.785], [1.926, 3.985, 22.008], [5.774, 7.392, 17.829], [0.174, 2.87, 22.306], [8.948, 7.774, 18.092], [5.209, 1.226, 19.73], [1.73, 2.516, 18.057], [5.422, 1.456, 21.824], [3.671, 6.754, 23.756], [0.242, 2.659, 20.183], [10.176, 9.983, 16.394], [7.09, 7.994, 20.058], [1.928, 9.242, 21.996], [5.522, 6.564, 19.702], [3.75, 4.725, 16.11], [7.174, 4.315, 23.829], [0.163, 5.371, 19.914], [3.67, 4.312, 23.83], [0.177, 8.125, 22.276], [5.422, 5.463, 23.394], [8.922, 3.982, 22.014], [3.636, 0.11, 19.98], [3.68, 9.551, 23.814], [8.927, 0.2, 23.402], [7.228, 8.91, 18.12], [5.422, 3.983, 22.018], [0.176, 4.315, 23.823], [7.176, 8.121, 22.281], [3.537, 3.483, 17.902], [0.173, 6.755, 23.748], [5.419, 6.71, 21.802], [3.676, 7.375, 20.072], [8.962, 6.504, 19.674], [5.431, 9.239, 21.999], [1.926, 6.714, 21.798], [7.046, 4.883, 16.485], [3.54, 1.858, 16.303], [7.171, 1.497, 23.786], [0.178, 9.552, 23.814], [0.176, 1.496, 23.776], [9.1, 1.384, 19.733], [3.678, 8.122, 22.278], [7.171, 6.755, 23.757], [9.057, 5.53, 16.021], [5.035, 9.812, 15.242], [5.37, 2.435, 18.038], [9.009, 5.177, 18.067], [8.918, 6.711, 21.799], [7.18, 9.552, 23.82], [7.169, 2.24, 20.139], [5.0, 5.015, 18.455], [8.602, 10.264, 18.675], [1.925, 5.463, 23.387], [1.771, 10.373, 17.965], [7.171, 2.869, 22.311], [5.448, 7.186, 15.02], [5.397, 5.867, 16.502], [8.923, 5.463, 23.389], [0.22, 0.097, 19.92], [7.216, 5.392, 19.948], [5.429, 0.201, 23.403], [1.93, 1.458, 21.823], [0.266, 3.965, 18.419], [8.926, 9.24, 21.997], [1.929, 0.201, 23.4], [5.884, 10.412, 18.28], [1.953, 1.117, 19.63], [1.804, 6.662, 19.613], [1.371, 7.606, 17.886], [1.926, 8.742, 13.292], [0.782, 1.867, 12.024], [10.049, 7.142, 15.543], [6.06, 1.945, 15.08], [2.414, 6.616, 13.652], [1.699, 2.417, 14.446], [0.142, 7.919, 20.138], [6.751, 1.949, 13.124], [9.363, 8.992, 14.666], [3.657, 2.695, 19.972], [1.607, 0.457, 15.873], [5.277, 0.886, 16.482], [1.984, 8.826, 15.2], [7.181, 3.79, 18.458], [3.241, 9.933, 12.393], [1.658, 6.655, 15.916], [2.222, 5.027, 18.458], [0.324, 4.685, 16.335], [3.958, 3.079, 14.468], [10.343, 3.998, 13.038]]}, "structure_after_r2SCAN": {"cell_angstrom": [10.5, 10.5, 29.0], "elements": "Si O Si Si Si O O Si O O Si O O O O O Si O Si O O O O Si O Si Si O O O O Si O O O Si Si Si O O O Si Si Si Si O Si O O O O O O Si O O Si O O O O O O O O O Si O O Si O O Hf Hf O O O O Hf O Hf O O O O O O O Hf O O O O Hf Hf O O O Hf Hf O O Hf Hf O O O Hf O O O O O O O Hf Hf O Hf O O O O O O O O Hf O Hf O Hf Hf O O Hf O Hf O Hf O Hf Hf O Sc O O O O O O Y Y O Y Sc O Y O Y O O Y O", "tags": "00010100000110000111010101100011010000111011011010101100001101001110101121222121112211121121222212212221221122112221221111221112121121122122111111111111111111111111", "positions_angstrom": [[4.517, 4.554, 6.16], [3.075, 4.313, 6.854], [4.161, 9.939, 6.178], [6.138, 8.443, 14.78], [8.043, 7.101, 6.243], [4.253, 0.668, 10.186], [4.951, 3.144, 5.504], [3.866, 0.668, 8.658], [1.1, 3.578, 8.521], [8.564, 9.489, 8.609], [5.426, 1.963, 6.521], [10.054, 10.262, 10.802], [7.036, 8.552, 13.364], [9.339, 2.092, 8.249], [1.422, 2.11, 6.413], [8.844, 5.83, 5.647], [1.598, 0.598, 6.994], [7.42, 8.582, 15.804], [4.396, 0.45, 11.774], [7.877, 8.772, 10.958], [9.036, 8.365, 6.305], [3.901, 5.754, 11.345], [6.899, 2.22, 7.087], [6.981, 5.065, 13.34], [2.257, 0.732, 8.472], [5.334, 6.416, 11.084], [9.181, 9.11, 10.067], [7.51, 6.721, 7.741], [4.508, 1.939, 7.875], [8.569, 0.456, 6.352], [1.311, 6.006, 11.083], [10.447, 6.887, 11.307], [5.689, 4.797, 7.267], [2.397, 3.96, 12.501], [2.621, 10.382, 5.958], [6.006, 6.187, 8.04], [9.541, 4.578, 6.362], [8.461, 1.982, 6.868], [5.33, 8.034, 11.262], [5.783, 6.018, 9.601], [10.101, 7.771, 9.979], [9.264, 9.726, 7.142], [1.153, 2.939, 12.953], [2.496, 5.567, 12.113], [1.624, 3.633, 6.968], [0.545, 10.182, 13.437], [10.285, 0.511, 12.244], [5.227, 0.574, 5.706], [6.46, 5.96, 12.114], [0.638, 4.596, 6.103], [8.831, 0.828, 12.879], [5.017, 7.252, 7.319], [0.11, 7.852, 12.569], [6.568, 8.898, 11.844], [9.304, 4.631, 7.996], [4.519, 5.859, 5.17], [5.155, 7.275, 5.692], [0.322, 10.137, 7.186], [9.232, 5.825, 11.498], [4.651, 1.868, 12.51], [6.736, 7.377, 5.308], [9.151, 2.164, 17.918], [4.384, 8.617, 5.271], [4.37, 9.854, 7.817], [5.717, 4.381, 14.07], [7.796, 3.821, 12.449], [9.271, 4.26, 11.823], [8.979, 3.137, 5.846], [6.005, -0.076, 11.9], [10.008, 3.449, 8.881], [9.604, 3.49, 10.439], [8.114, 5.733, 14.237], [3.666, 2.459, 22.062], [0.155, 8.897, 18.047], [8.909, 1.048, 21.577], [3.668, 1.086, 23.537], [1.918, 3.576, 21.76], [5.773, 7.024, 17.562], [0.167, 2.462, 22.058], [8.886, 7.165, 17.663], [5.22, 0.843, 19.492], [1.717, 2.12, 17.748], [5.414, 1.048, 21.576], [3.663, 6.346, 23.508], [0.239, 2.254, 19.94], [10.197, 9.723, 16.211], [7.119, 7.584, 19.793], [1.921, 8.833, 21.748], [5.509, 6.173, 19.417], [3.638, 4.492, 15.936], [7.166, 3.907, 23.581], [0.164, 4.99, 19.738], [3.662, 3.904, 23.582], [0.169, 7.716, 22.028], [5.414, 5.054, 23.146], [8.914, 3.574, 21.766], [3.655, -0.277, 19.72], [3.672, 9.142, 23.566], [8.919, -0.208, 23.154], [7.213, 8.52, 17.884], [5.414, 3.574, 21.77], [0.168, 3.907, 23.575], [7.169, 7.713, 22.033], [3.532, 3.152, 17.689], [0.165, 6.346, 23.5], [5.412, 6.301, 21.554], [3.673, 6.979, 19.842], [8.933, 6.077, 19.473], [5.423, 8.831, 21.751], [1.918, 6.306, 21.55], [7.146, 4.679, 16.374], [3.596, 1.605, 16.038], [7.163, 1.088, 23.538], [0.17, 9.144, 23.566], [0.168, 1.088, 23.528], [9.107, 0.945, 19.473], [3.67, 7.714, 22.03], [7.163, 6.347, 23.509], [9.065, 5.611, 16.124], [5.147, 9.666, 14.936], [5.353, 2.076, 17.835], [9.002, 4.668, 18.005], [8.91, 6.303, 21.551], [7.173, 9.143, 23.572], [7.181, 1.822, 19.888], [5.013, 4.643, 18.157], [8.665, 9.735, 18.503], [1.918, 5.054, 23.139], [1.827, 9.998, 17.739], [7.163, 2.46, 22.063], [5.405, 7.018, 14.839], [5.423, 5.506, 16.147], [8.916, 5.054, 23.141], [0.268, -0.294, 19.671], [7.167, 4.988, 19.733], [5.421, -0.208, 23.155], [1.922, 1.05, 21.575], [0.269, 3.587, 18.225], [8.918, 8.831, 21.749], [1.921, -0.208, 23.152], [5.95, 10.066, 18.027], [1.977, 0.748, 19.388], [1.792, 6.272, 19.404], [1.431, 7.247, 17.682], [2.04, 8.637, 13.169], [0.761, 1.78, 11.889], [10.227, 7.006, 15.281], [6.187, 1.845, 14.996], [2.435, 6.486, 13.428], [1.704, 2.302, 14.304], [0.08, 7.528, 19.861], [6.906, 1.772, 13.081], [9.418, 8.768, 14.44], [3.643, 2.3, 19.736], [1.601, 0.29, 15.719], [5.346, 0.647, 16.258], [2.104, 8.674, 15.048], [7.185, 3.395, 18.205], [3.326, 9.956, 12.372], [1.746, 6.419, 15.675], [2.238, 4.59, 18.384], [0.312, 4.622, 16.285], [3.942, 2.925, 14.315], [10.346, 3.915, 12.985]]}, "run_times": ["melt and quench of 2 cells with the learned potential PET-MAD, 64 runs (164 atoms): 2,374 to 6,176 s each on 4 vCPUs (AMD EPYC, Intel Xeon).", "r²SCAN relaxation, 128 runs (164 atoms): 116 to 1,543 s each on 16 vCPUs (AMD EPYC, Intel Xeon).", "HSE06 single point, 4 runs (164 atoms): 417 to 856 s each on 16 vCPUs (AMD EPYC, Intel Xeon)."]}